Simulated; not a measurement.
{"formula": "Sr2MgAu3Ga4", "space_group": "P-4m2", "property": "relaxed structure and formation energy", "method": {"name": "r²SCAN", "program": "our DFT code", "known_error": "On alloys and other crystals with few anions or none in our tests, it missed measured formation enthalpies by 0.05 eV per atom and volumes by 1.5% on average. Its competing phases and elements may have used any of our builds. Put on one zero, their energies agreed within 0.13 meV per atom in nine of ten, but about one magnetic run in fifty ended in another state."}, "notes": ["A learned potential took the relaxation's first steps, and DFT finished it. No distortion of lower symmetry was looked for, except any that an order of spins or orbitals brings, so the crystal may be unstable against one.", "The values with spin–orbit coupling rest on a further run, with no atom moved. All the others leave it out. In our tests on six compounds, our DFT code and VASP differed by 0.01 eV per atom on average in the coupling's effect on the formation energy.", "The hull is built from a list of measured and predicted phases of these elements, in the same method. Most of those were relaxed by a learned potential and then loosely by DFT, which in a few left the potential's cell as it was.", "In our tests the cohesive energies of 22 transition metals missed by 0.4 eV per atom on average, and a compound carries its elements' errors in proportion.", "The states at the Fermi level are averaged over about 0.1 eV.", "A label such as Au1 counts that element's sites, in the structure's order.", "The formation energy is relative to fcc Sr (ferromagnetic in r²SCAN, unlike the real metal; the moments lower that metal by about 8 meV per Sr atom), hcp Mg, fcc Au and α-Ga.", "Our list of phases has no other structure of this formula, so none was compared."], "values": {"formation_energy_eV_per_atom": -0.585, "energy_above_hull_meV_per_atom": 58, "cohesive_energy_eV_per_atom": 3.28, "band_gap_eV": 0.0, "states_at_fermi_level_per_eV_per_atom": 0.47, "unenhanced_sommerfeld_coefficient_mJ_per_K2_per_mol_of_atoms": 1.1, "density_g_per_cm3": 8.19, "volume_Å3_per_atom": 21.68, "magnetic_order": "none", "formation_energy_with_spin_orbit_eV_per_atom": -0.602, "band_gap_with_spin_orbit_eV": 0.0, "states_at_fermi_level_with_spin_orbit_per_eV_per_atom": 0.47, "dimensions_of_bonding": 3, "is_polar": false, "nearest_neighbours_Å": {"Au–Ga": 2.59, "Mg–Ga": 2.7, "Sr–Au": 3.37}, "neighbours": {"Sr": "6 Au (4 at 3.37 and 2 at 3.61 Å), 8 Ga (4 at 3.37 and 4 at 3.50 Å) and 2 Mg at 3.61 Å", "Mg": "4 Ga at 2.70 Å, 4 Au at 3.12 Å and 4 Sr at 3.61 Å [distorted cuboctahedron]", "Au1": "4 Ga at 2.70 Å, 4 Mg at 3.12 Å and 4 Sr at 3.61 Å [distorted cuboctahedron]", "Au2": "5 Ga (1 at 2.59 and 4 at 2.63 Å) and 4 Sr at 3.37 Å", "Ga1 and Ga2": "4 Au at 2.63 Å, 4 Ga at 3.12 Å and 4 Sr at 3.50 Å [distorted cuboctahedron]", "Ga3": "3 Au (1 at 2.59 and 2 at 2.70 Å), 2 Mg at 2.70 Å and 4 Sr at 3.37 Å"}, "lowest_mixture_of_other_formulas": [{"formula": "SrMgAu2Ga2", "space_group": "P-3m1", "share_of_atoms": 0.6, "formation_energy_eV_per_atom": -0.643, "structure_is_from": "Alexandria"}, {"formula": "SrAuGa3", "space_group": "Cmcm", "share_of_atoms": 0.25, "formation_energy_eV_per_atom": -0.593, "structure_is_by_analogy": true}, {"formula": "SrAuGa", "space_group": "Imm2", "share_of_atoms": 0.15, "formation_energy_eV_per_atom": -0.726, "structure_is_from": "OQMD"}], "energy_above_that_mixture_meV_per_atom": 58}, "structure": {"cell": {"a": 4.407, "c": 11.162}, "sites": [["Sr", "2g", 0, 0.5, 0.2563], ["Mg", "1a", 0, 0, 0], ["Au", "1b", 0.5, 0.5, 0], ["Au", "2g", 0, 0.5, 0.6281], ["Ga", "1c", 0.5, 0.5, 0.5], ["Ga", "1d", 0, 0, 0.5], ["Ga", "2g", 0, 0.5, 0.8597]], "relaxed_in": "r²SCAN", "before_relaxation": {"source": "a calculated one from the Alexandria database", "space_group": "P-4m2", "cell": {"a": 4.47, "c": 11.175}, "sites": [["Sr", "2g", 0, 0.5, 0.2568], ["Mg", "1a", 0, 0, 0], ["Au", "1b", 0.5, 0.5, 0], ["Au", "2g", 0, 0.5, 0.6285], ["Ga", "1c", 0.5, 0.5, 0.5], ["Ga", "1d", 0, 0, 0.5], ["Ga", "2g", 0, 0.5, 0.8601]]}}, "notes_on_the_results": {"notes": ["No lower state came from starting with parallel spins."]}, "run_times": {"relaxation_and_ground_state": ["The learned potential PET-MAD, first guess at the structure, which DFT may not use (10 atoms): 14 s on 4 vCPUs (AMD EPYC).", "Our DFT code, r²SCAN single point, 5 runs (10 atoms): from 14 s (144 k-points, light settings) to 29 s (384 k-points) on 4 vCPUs (AMD EPYC), summing to 1.8 min.", "Our DFT code, r²SCAN relaxation (10 atoms, 196 k-points, 5 steps): 14 s on 16 vCPUs (AMD EPYC).", "Our DFT code, r²SCAN single point with band energies (10 atoms, 196 k-points, bands at 121 k-points): 18 s on 16 vCPUs (AMD EPYC).", "Our DFT code, r²SCAN single point with density of states (10 atoms, 147 k-points, 1,176-point k-mesh for the density of states): 18 s on 16 vCPUs (AMD EPYC).", "Our DFT code, r²SCAN+SOC single point with density of states (10 atoms, 147 k-points, 1,176-point k-mesh for the density of states): 52 s on 16 vCPUs (AMD EPYC).", "Together these used 35 vCPU-minutes."]}}